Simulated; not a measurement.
{"formula": "BaGe2", "space_group": "Pnma", "property": "point defect", "of": {"defect": "interstitial H"}, "method": {"name": "r²SCAN supercell at one k-point, searched from several starting structures in PBEsol, corrected for its size, and set against HSE06's band edges", "program": "VASP 6.6.1, with our DFT code for the band edges and the permittivity, and pydefect 0.10.1 for the correction", "known_error": "Hydrogen's levels were 0.07 eV from measured ones on average in eight semiconductors; formation energies were 0.5 eV off for Schottky and Frenkel pairs, nearly all in halides, and a like calculation of neutral oxygen vacancies was 0.8 eV off."}, "notes": ["Charges from +1 to −1 were calculated, in a supercell of 48 atoms whose images lie 11.5 Å apart. There, at one mean-value k-point, away from Γ, VASP relaxed twelve defect structures with PBEsol, and then, with r²SCAN, the best at each charge that the defect held. A relaxation stops, often at its first step in the second functional, once it is predicted to gain under 4 meV more in the first or 8 meV in the second, and that gain is counted. One that runs out of steps may have up to 50 meV left. The size correction (after Kumagai and Oba) uses a static permittivity of 18.2 to 19.6 by axis.", "H₂ is taken as no richer than at 1000 K and 1 bar, and all else is at 0 K.", "Only its likeliest places were calculated, so a lower one may have been missed. Only the nearest neighbours are listed, so longer bonds may be left out."], "values": {"host_band_gap_eV": 0.99, "stable_charges": [1, -1], "transition_levels": [{"charges": "+1/-1", "above_valence_band_eV": 0.56, "below_conduction_band_eV": 0.43}], "formation_energy_with_fermi_level_at_valence_band_top_eV": {"+1": 0.89, "0": 1.69, "-1": 2.01}, "formation_energy_with_fermi_level_in_mid_gap_eV": 1.38, "growth_for_these_energies": {"favours_the_defect": "most", "chemical_potentials_from_elements_at_0_K_eV": {"H": -0.71}, "in_equilibrium_with": ["H₂ gas at 1000 K and 1 bar"]}, "capture_of_a_carrier": {"charge_before": 0, "captures": "electron", "zero_phonon_line_eV": 0.68, "relaxation_energy_eV": 0.61, "mean_phonon_energy_meV": null, "huang_rhys_factor": null, "classical_barrier_to_nonradiative_capture_eV": null, "emission_peak_if_radiative_eV": null, "emission_width_at_300_K_eV": null}}, "structure": {"cell": {"a": 9.181, "b": 6.844, "c": 11.704}, "sites": [["Ba", "4c", 0.0137, 0.25, 0.1918], ["Ba", "4c", 0.3457, 0.25, 0.9057], ["Ge", "4c", 0.1955, 0.25, 0.4608], ["Ge", "4c", 0.422, 0.25, 0.5908], ["Ge", "8d", 0.1933, 0.0647, 0.6482]], "relaxed_in": "r²SCAN", "starting_structure": "a calculated one from the Materials Project"}, "ground_state": {"method": "r²SCAN", "program": "our DFT code", "energy_above_hull_meV_per_atom": 0, "magnetic_order": "none"}, "notes_on_the_results": {"notes": ["Aligned by the mean electrostatic potential, HSE06's valence-band top lies 0.11 eV below r²SCAN's, and its conduction-band bottom 0.08 eV above r²SCAN's, whose gap is 0.80 eV with the supercell's settings. Unless it is said below, a deep level stays put while those edges move, so its depth changes by that edge's shift.", "The level (+1/−1) takes more than one electron at once (negative U), and there the charge 0 lies 0.25 eV higher.", "At a charge of +1, it has 2 Ge at 1.69 to 1.86 Å. At a charge of −1, it has 1 Ge at 1.86 Å.", "At a charge of 0 the defect can capture an electron from the conduction-band bottom, which frees 0.68 eV. The atoms then rearrange, by 8.7 amu^½ Å in mass-weighted distance, and give 0.61 eV to phonons, so the emission peaks at 0.07 eV. An atom moves by 1.5 Å or more, so that distance is too long if a like site lies nearer. By the forces that set off that motion, the phonons' mean energy is 24 meV, and so the Huang–Rhys factor is 25. That makes the band 0.29 eV wide at half its height in the cold, and 0.43 eV at 300 K. The two states' parabolas cross 0.00 eV up, which is the classical barrier to capture without light. Any error in HSE06's gap passes into these energies. This capture is at the level (0/−1), 0.31 eV above the valence-band top and 0.68 eV below the conduction-band bottom. That isn't among the levels above, since the state at a charge of 0 misses being stable by 0.25 eV where it comes nearest. In that state, with one unpaired electron and 34% of the atoms' spin on two Ge, it has 2 Ge at 1.67 to 1.94 Å. One pair of parabolas doesn't describe so long a move, so the phonons' energy, the Huang–Rhys factor and the barrier can't be trusted. By these energies so much of what the capture frees goes to phonons that it would hardly give light, so its peak and width are only for information. In our tests in GaN, this method's emission peaks were 0.15 to 0.9 eV too low.", "The remaining notes are on the crystal's structure and ground state.", "At its size, the gap in r²SCAN is typically 20 to 40% too narrow, by our tests, and can be under half the real one."]}, "run_times": {"this_property": ["Our DFT code, r²SCAN single point (24 atoms, 18 k-points): 90 s on 4 vCPUs (AMD EPYC 7R43).", "Our DFT code, HSE06 single point with band energies (24 atoms, 18 k-points, bands at 3 k-points): 4.5 min on 32 vCPUs (AMD EPYC).", "Our DFT code, r²SCAN single point with band energies (24 atoms, 32 k-points, bands at 4 k-points): 45 s on 4 vCPUs (Intel Xeon 6975P-C).", "Our DFT code, r²SCAN DFPT Γ-point phonons, permittivity and Born charges with their ground state (24 atoms, 36 k-points, further k-points of its own for the field's response): 10 min on 16 vCPUs (AMD EPYC).", "pydefect, finite-size charge corrections, 14 runs: 2 to 3 s each on 4 vCPUs (AMD EPYC), summing to 29 s.", "Its runs, timed or not, include those on the perfect crystal, and any on an element, but not those behind its hull of competing phases."]}}